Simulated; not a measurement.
{"formula": "HfO2", "space_group": "Pnma", "property": "Seebeck coefficient against doping and temperature", "of": {"carriers": "holes"}, "method": {"name": "Boltzmann equation at a constant relaxation time, on r²SCAN's bands with spin–orbit coupling", "program": "The DFT code and BoltzTraP2 26.3.1", "known_error": "In our only tests with gaps over 1 eV in r²SCAN, on three oxides and TiCoSb, whose gaps reach 2.2 eV, it fell short of all 14 measured coefficients, typically by a third."}, "notes": ["BoltzTraP2 interpolated the bands from 233 k-points that symmetry leaves distinct, and misses further points near the edges by about 2 meV.", "Each mass is that of one parabolic band with as many holes and the same conductivity or Seebeck coefficient.", "The values without an axis are for grains of all orientations side by side.", "While one sign of carrier conducts, the coefficient depends on how the relaxation time changes with energy, and not on its length. The second set of values has scattering in proportion to the density of states, which in doped crystals missed measurements by more, nearly always falling short, and sometimes had the wrong sign.", "Doping only moves the Fermi level in the static crystal's bands, which is crude at 10²¹ per cm³. Phonon drag and polarons are left out, and whether the crystal can be so doped or so heated isn't calculated.", "The remaining notes are on the crystal's structure and ground state.", "The gap in r²SCAN is typically 20 to 30% too narrow, by our tests."], "caution": "Some of these results are doubtful; see the notes after them.", "structure": {"cell": {"a": 5.541, "b": 3.317, "c": 6.468}, "sites": [["Hf", "4c", 0.2479, 0.25, 0.109], ["O", "4c", 0.3602, 0.25, 0.4244], ["O", "4c", 0.4775, 0.25, 0.8404]], "relaxed_in": "r²SCAN", "starting_structure": "a calculated one from the Materials Project"}, "values": {"net_doping_per_cm3": [1e+18, 1e+19, 1e+20, 1e+21], "seebeck_coefficient_microvolt_per_K": {"300 K": [612, 418, 247, 132], "600 K": [772, 575, 380, 203], "900 K": [831, 633, 435, 244]}, "seebeck_coefficient_with_scattering_by_density_of_states_microvolt_per_K": {"300 K": [476, 282, 115, 56], "600 K": [635, 438, 250, 118], "900 K": [727, 529, 334, 166]}, "seebeck_coefficient_by_axis_microvolt_per_K": {"a": {"300 K": [640, 445, 271, 149], "600 K": [795, 597, 401, 217], "900 K": [845, 647, 449, 254]}, "b": {"300 K": [618, 423, 252, 133], "600 K": [777, 580, 385, 207], "900 K": [839, 640, 443, 252]}, "c": {"300 K": [596, 401, 231, 122], "600 K": [754, 556, 362, 188], "900 K": [812, 614, 416, 226]}}, "conductivity_over_relaxation_time_1e18_per_ohm_m_s": {"300 K": [0.016, 0.16, 1.5, 14], "600 K": [0.014, 0.14, 1.4, 13], "900 K": [0.013, 0.13, 1.3, 12]}, "conductivity_over_relaxation_time_by_axis_1e18_per_ohm_m_s": {"a": {"300 K": [0.0091, 0.091, 0.9, 9.7], "600 K": [0.0098, 0.098, 0.98, 10], "900 K": [0.0098, 0.098, 0.98, 9.8]}, "b": {"300 K": [0.018, 0.18, 1.7, 16], "600 K": [0.016, 0.16, 1.6, 16], "900 K": [0.015, 0.15, 1.5, 15]}, "c": {"300 K": [0.021, 0.21, 1.9, 16], "600 K": [0.016, 0.16, 1.6, 14], "900 K": [0.013, 0.13, 1.3, 13]}}, "fermi_level_below_the_valence_band_top_eV": {"300 K": [-0.11, -0.04, 0.02, 0.12], "600 K": [-0.3, -0.18, -0.06, 0.08], "900 K": [-0.52, -0.34, -0.16, 0.03]}, "conductivity_mass_in_electron_masses": {"300 K": [1.7, 1.8, 1.9, 2.1], "600 K": [2.0, 2.0, 2.0, 2.1], "900 K": [2.2, 2.2, 2.2, 2.3]}, "seebeck_mass_in_electron_masses": {"300 K": [2.5, 2.6, 3.1, 5.1], "600 K": [4.3, 4.4, 4.5, 4.9], "900 K": [4.6, 4.6, 4.6, 4.6]}, "highest_power_factor_over_relaxation_time_1e10_W_per_m_K2_s": {"300 K": 24, "600 K": 55, "900 K": 73}, "doping_at_that_power_factor_per_cm3": {"300 K": 1e+21, "600 K": 1e+21, "900 K": 1e+21}, "seebeck_coefficient_at_that_power_factor_microvolt_per_K": {"300 K": 132, "600 K": 203, "900 K": 244}, "gap_of_these_bands_eV": 3.92}, "ground_state": {"method": "r²SCAN", "program": "dft", "energy_above_hull_meV_per_atom": 116, "magnetic_order": "none"}, "notes_on_the_results": {"notes": ["The bands have a gap of 3.92 eV, against a gap of 3.97 eV without spin–orbit coupling.", "Within 0.3 eV of their top, the valence bands have maxima at Γ (one valley), at Γ (one valley, 0.11 eV lower) and at a point near k = (0.5, 0.26, 0) (2 valleys, 0.28 eV lower). Here k is in the reciprocal axes of the conventional cell. Valleys with a barrier of under 15 meV between them count as one.", "The highest power factor is sought among the dopings of 10¹⁷ to 10²¹ per cm³ that give the coefficient the carriers' own sign, and leave the Fermi level within 0.5 eV of the gap. At 300, 600 and 900 K it is still rising at one of those limits.", "The remaining notes are on the crystal's structure and ground state.", "The crystal lies 116 meV per atom above another structure of this formula, a measured one (COD 1528988) in space group P2_1/c."]}, "run_times": {"this_property": ["r²SCAN+SOC single point with band energies, 3 runs (12 atoms, 72 k-points): from 11 s (bands at 25 k-points) to 28 s (bands at 167 k-points) on 16 vCPUs (AMD EPYC), summing to 54 s.", "BoltzTraP2, band interpolation and Boltzmann transport (12 atoms, 9 bands, 233 irreducible k-points): 7 s on 4 vCPUs (AMD EPYC).", "BoltzTraP2, band interpolation and search for valleys (12 atoms, 9 bands, 233 irreducible k-points): 4 s on 4 vCPUs (AMD EPYC).", "Together these used 15 vCPU-minutes."]}}